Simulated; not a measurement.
{"formula": "Sr7GeN6", "space_group": "Pbcn", "property": "band gap under pressure", "method": {"name": "r²SCAN, from cells of slightly less and more volume with the shape and atoms relaxed, at 0 K", "program": "dft", "known_error": "In our tests of r²SCAN on nine mostly stiff crystals without moments, the gap's dE/d ln V was on average 1.0 eV from the measured one and its dE/dP 7 meV per GPa, though a soft crystal's error per GPa can be many times that."}, "notes": ["The remaining notes are on the crystal's structure and ground state.", "The gap in r²SCAN is typically 20 to 30% too narrow, by our tests."], "structure": {"cell": {"a": 11.555, "b": 6.565, "c": 13.832}, "sites": [["Sr", "4c", 0, 0.0624, 0.25], ["Sr", "8d", 0.0383, 0.2367, 0.5211], ["Sr", "8d", 0.205, 0.3914, 0.1228], ["Sr", "8d", 0.2253, 0.3555, 0.8741], ["Ge", "4c", 0, 0.5725, 0.25], ["N", "8d", 0.0448, 0.4043, 0.3559], ["N", "8d", 0.1264, 0.2572, 0.7091], ["N", "8d", 0.1661, 0.0945, 0.9975]], "relaxed_in": "r²SCAN", "starting_structure": "a measured one from the Crystallography Open Database"}, "values": {"gap_slope_with_pressure_meV_per_GPa": 63.7, "gap_slope_with_log_volume_eV": -4.27, "least_direct_gap_slope_with_log_volume_eV": -4.38, "hydrostatic_bulk_modulus_GPa": 67.1}, "ground_state": {"method": "r²SCAN", "program": "dft", "energy_above_hull_meV_per_atom": 0, "band_gap_eV": 1.63, "magnetic_order": "none"}, "notes_on_the_results": {"notes": ["With 2% less and more volume (steps of 0.02 in ln V), and the shape and atoms relaxed, the pressure changes by +1.40 and −1.28 GPa, which is a bulk modulus of 67.1 GPa. Each 1% of volume changes a by 0.39%, b by 0.32% and c by 0.30%.", "The r²SCAN gap changes by +86 meV when squeezed and by −85 meV when stretched, so dE/d ln V is −4.27 eV and dE/dP is 63.7 meV per GPa.", "The least direct gap changes by +89 meV when squeezed and by −86 meV when stretched, so its dE/d ln V is −4.38 eV and its dE/dP is 65.2 meV per GPa."]}, "run_times": {"this_property": ["r²SCAN relaxation in a fixed cell, 6 runs (56 atoms, 40 k-points): from 27 s (1 step) to 82 s (4 steps) on 16 vCPUs (AMD EPYC), summing to 6.1 min.", "r²SCAN single point with band energies, 3 runs (56 atoms, 8 k-points, bands at 21 k-points): 28 to 30 s each on 16 vCPUs (AMD EPYC), summing to 88 s.", "Together these used 2.0 vCPU-hours."]}}